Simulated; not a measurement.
{"reaction": "ZnMe2(NCMe) → ZnMe2 + MeCN", "what": "Loss of NCMe from (acetonitrile)dimethylzinc as a neutral molecule, in the gas", "ligands": {"Me": "methyl", "NCMe": "acetonitrile"}, "about": "Each species is calculated as one uncharged molecule in vacuum, in its lowest form found, whatever its form in a real solid, liquid or vapour. Molecules are chosen to fill series, and some have never been made.", "series": ["Loss of L from ZnMe2L as a neutral molecule, in the gas", "Loss of NCMe from Zn(NCMe)Z2 as a neutral molecule, in the gas"], "method": {"program": "The DFT code, in Gaussian basis sets, with all electrons and scalar relativity (X2C).", "structures": "Shapes, conformers and spins were searched with the learned potential OrbMol-v2. The lowest few of each spin were then relaxed in PBE0-D3(BJ), which also gave the harmonic vibrations. That used x2c-TZVPPall on C and H, and the energies' basis on other atoms.", "energies": "Single points on those structures, each with a search for lower electronic states, in x2c-TZVPPall (quadruple zeta from K on) with added diffuse functions, and with no counterpoise correction. Open shells are unrestricted, and so is a singlet where that lowers it. Each species has the spin that is lowest in ωB97M-V, which is the main method. ωB97M(2) is a double hybrid.", "CCSD(T)": "On restricted Hartree–Fock orbitals, in x2c-TZVPPall, plus MP2's change on going to x2c-QZVPPall with added diffuse functions. Hf to Hg instead have cc-pwCVTZ-PP and cc-pwCVQZ-PP, with core potentials. The valence is correlated, with any shells just under it, and the rest is frozen. It isn't extrapolated to a complete basis.", "thermal_terms": "An ideal gas at 1 bar, of rigid rotors with PBE0-D3(BJ)'s unscaled harmonic vibrations. The entropy of modes under about 100 cm⁻¹ is damped by Grimme's formula. Only one conformer counts, so entropies and free energies of floppy molecules are rough. All the methods share these terms, and the spin–orbit shift.", "charges_and_bond_orders": "Intrinsic charges and spin populations come from the DFT code's own form of intrinsic atomic orbitals, and bond orders are Wiberg–Mayer indices in similar orbitals.", "spin_orbit_coupling": "Only degenerate radicals' first-order lowering is counted, from their PBE0 orbitals, or for a free atom from the DFT code's built-in PBE atom."}, "check_against_measurements": "This reaction counts as unchecked, as the check had too few cases like it. On 25 measured binding enthalpies of neutral ligands (mostly CO on transition metals, and amines and ethers on group 13), ωB97M-V is off by a mean of 13 kJ/mol (12%), and misses the marks that were set beforehand.", "check_of_the_search": "Of 139 random reactions that were searched again, with 2.5 times the effort and other random starts, 0 of 263 species and 2 of 32 saddles came out over 4 kJ/mol lower. The largest fall in a barrier was 41 kJ/mol (13%). The reaction enthalpies moved by a mean of 0.1 kJ/mol (0.04%). That leaves out 1 whose repeat hadn't ended.", "products_less_reactants": {"enthalpy_at_298_K_kJ_per_mol": {"ωB97M-V": 13.7, "PBE0-D3(BJ)": 13.1, "r²SCAN-D4": 14.9, "ωB97M(2)": 14.0, "CCSD(T)": 15.0}, "agreement": "The 5 values agree on its sign. They span 2 kJ/mol, or 13% of ωB97M-V's.", "its_parts_kJ_per_mol": {"ωB97M-V electronic energy": 18.5, "spin–orbit shift": 0.0, "PBE0-D3(BJ) zero-point energy": -2.0, "heating to 298 K": -2.8}, "PBE0-D3(BJ)_entropy_at_298_K_J_per_mol_K": 99, "ωB97M-V_Gibbs_energy_at_1_bar_kJ_per_mol": {"298 K": -16, "500 K": -40, "700 K": -64}, "D3(BJ)_dispersion's_part_of_PBE0's_value_kJ_per_mol": 6.6}, "the_broken_bond_in_PBE0-D3(BJ)": {"ligand": "NCMe", "binds": "not bonded to the centre", "distances_Å": {"Zn–N": 2.612}, "bond_order": 0.04, "ligand's_intrinsic_charge_e": 0.01, "ligand's_Bader_charge_e": 0.02, "electronic_energy_to_part_the_unrelaxed_fragments_kJ_per_mol": 21, "their_relaxation_afterwards_kJ_per_mol": {"the rest": -3, "the ligand": 0}}, "ceilings_on_the_rate": {"method": "A rough ceiling, as no path was searched: the equilibrium constant, times the rate at which the two products would rejoin if every collision of hard spheres 5 Å across did so, and at most kT/h. A barrier to rejoining, a change of spin or the need to line up makes the real rate lower, perhaps by powers of ten. It's the forward rate alone, in the high-pressure limit, so a small molecule at a reactor's pressure can be far slower, and a surface far faster. The rates aren't checked against measurements, and an error of 10 kJ/mol changes one 8-fold at 300 °C. The methods share their entropies, whose error can be tenfold too, and isn't in the spread.", "200 °C": "In every method it's at the cap that kT/h sets, 10^13.0 per s, so the energies don't limit it.", "300 °C": "In every method it's at the cap that kT/h sets, 10^13.1 per s, so the energies don't limit it.", "400 °C": "In every method it's at the cap that kT/h sets, 10^13.1 per s, so the energies don't limit it."}, "species": [{"species": "ZnMe2(NCMe)", "name": "(acetonitrile)dimethylzinc", "formula": "C4H9NZn", "spin": "singlet", "starts_relaxed": {"by the learned potential": 48, "by DFT, until clearly higher": 3}, "in_PBE0-D3(BJ)": {"bonds_to_the_centre": [{"ligand": "Me", "count": 2, "distances_Å": {"Zn–C": 1.934}, "bond_order": 0.55, "relaxed_force_constant_N_per_m": 221, "ligand's_intrinsic_charge_e": -0.6}, {"ligand": "NCMe", "count": 1, "binds": "not bonded to the centre", "distances_Å": {"Zn–N": 2.612}, "bond_order": 0.04, "ligand's_intrinsic_charge_e": 0.01}], "angles_degrees": {"C–Zn–C": [171]}, "centre's_charge_e": {"intrinsic": 1.21, "Bader": 0.86}, "dipole_moment_D": 5.47, "highest_filled_level_eV": -6.48, "orbital_gap_eV": 5.93, "zero_point_energy_kJ_per_mol": 305.8, "entropy_at_298_K_J_per_mol_K": 447, "strongest_harmonic_infrared_bands_[cm⁻¹,km/mol]": [[607, 50], [704, 45], [715, 78], [3032, 50], [3120, 48]], "atoms_Å": "Zn 0.000 0.000 0.000; C 0.014 -0.726 1.793; H -0.167 0.065 2.526; H -0.783 -1.465 1.911; H 0.960 -1.209 2.047; C 0.269 0.622 -1.818; H 1.260 0.375 -2.205; H 0.151 1.708 -1.874; H -0.471 0.176 -2.489; C -4.233 2.263 -1.356; C -3.224 1.553 -0.602; N -2.417 0.991 -0.010; H -3.849 2.509 -2.347; H -5.123 1.643 -1.464; H -4.504 3.185 -0.842"}}, {"species": "ZnMe2", "name": "dimethylzinc", "formula": "C2H6Zn", "spin": "singlet", "starts_relaxed": {"by the learned potential": 16, "by DFT, until clearly higher": 1}, "in_PBE0-D3(BJ)": {"bonds_to_the_centre": [{"ligand": "Me", "count": 2, "distances_Å": {"Zn–C": 1.926}, "bond_order": 0.55, "relaxed_force_constant_N_per_m": 230, "ligand's_intrinsic_charge_e": -0.59}], "angles_degrees": {"C–Zn–C": [180]}, "centre's_charge_e": {"intrinsic": 1.17, "Bader": 0.82}, "dipole_moment_D": 0.0, "highest_filled_level_eV": -7.19, "orbital_gap_eV": 6.86, "zero_point_energy_kJ_per_mol": 184.7, "entropy_at_298_K_J_per_mol_K": 304, "strongest_harmonic_infrared_bands_[cm⁻¹,km/mol]": [[620, 48], [718, 102], [1207, 9], [3038, 32], [3121, 50]], "atoms_Å": "Zn 0.000 0.000 0.000; C 0.203 0.789 -1.746; H 0.843 1.673 -1.708; H 0.653 0.083 -2.448; H -0.763 1.095 -2.156; C -0.202 -0.788 1.746; H -1.200 -0.601 2.151; H -0.056 -1.871 1.712; H 0.525 -0.378 2.451"}}, {"species": "MeCN", "name": "acetonitrile", "formula": "C2H3N", "smiles": "CC#N", "spin": "singlet"}], "notes_on_the_results": {"remarks": ["In the lowest form found, NCMe is only loosely held, over 1.3 times the sum of the covalent radii from the centre."]}, "run_times": ["search over shapes, conformers and spins, with the learned potential OrbMol-v2, 3 runs (6 to 15 atoms): 12 to 61 s each on 4 vCPUs (AMD EPYC, Intel Xeon).", "PBE0-D3(BJ) relaxations and vibrations, in the DFT code (15 atoms): 197 s on 8 vCPUs (AMD EPYC).", "single points in four functionals, with PBE0's charges and bond orders, in the DFT code (15 atoms): 77 s on 8 vCPUs (AMD EPYC).", "PBE0-D3(BJ) relaxations and vibrations, in the DFT code, 2 runs (6 to 9 atoms): 22 to 27 s each on 4 vCPUs (AMD EPYC).", "single points in four functionals, with PBE0's charges and bond orders, in the DFT code, 2 runs (6 to 9 atoms): 14 to 24 s each on 4 vCPUs (AMD EPYC).", "CCSD(T) in a triple-zeta basis, and MP2 in a quadruple-zeta one, in the DFT code (15 atoms): 136 s on 16 vCPUs (AMD EPYC).", "CCSD(T) in a triple-zeta basis, and MP2 in a quadruple-zeta one, in the DFT code (9 atoms): 18 s on 8 vCPUs (AMD EPYC).", "CCSD(T) in a triple-zeta basis, and MP2 in a quadruple-zeta one, in the DFT code (6 atoms): 6 s on 4 vCPUs (AMD EPYC).", "PBE0-D3(BJ) single points of the two unrelaxed fragments, in the DFT code (9 atoms): 11 s on 4 vCPUs (AMD EPYC)."]}